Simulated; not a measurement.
{"material": "amorphous Sn₇₉Zn₂₁ oxide", "family": "amorphous oxide semiconductors", "design": {"base": "Sn", "second": "Zn", "second_percent": 21, "third": null, "third_percent": 0, "fourth": null, "fourth_percent": 0}, "nominal_atomic_percent": {"O": 64.16, "Sn": 28.32, "Zn": 7.53}, "method": "One cell of this glass, which learned potentials quenched from the melt and DFT then relaxed. One cell's values scatter about the glass's. Springs kept the hot anions from pairing. So fast a quench leaves more disorder than a real glass has, and the composition may really crystallise or unmix. VASP then calculated the cells in r²SCAN+rVV10 at one k-point, without spin. A cell counts as relaxed if no force is over 0.15 eV/Å. A learned potential proposes how the ions follow a strain or a field, and directions in which it slides are pinned. That can leave one cell's modulus a fifth too high. The moduli are Voigt's averages, an upper bound. Neighbours are counted within 1.32 times the cation's usual distance to its three nearest anions, and their means are over the cations. The mean bond length averages each kind of bond's median. The formation energy is from the elements' crystals and molecules, whose runs had their own cutoff and k-meshes, with no correction. The electrons' responses are plain r²SCAN's. ε∞ is from our DFT code, by perturbation theory on a 3×3×3 mesh, with the cells as VASP had relaxed them. The ions' part of κ is VASP's, with Born charges from a finite field at one k-point. The spectrum is VASP's, of independent electrons on a 3×3×3 mesh, with the empty bands raised by HSE06's shift. Tauc's line is fitted where α is 30,000 to 200,000 per cm, and no gap is given where it ends well below the cells' lowest transitions. The index is at 633 nm, from our DFT code's ε∞, with that spectrum's dispersion.", "check_against_measurements": {"summary": "Against measurements on dense films and bulk glasses of oxides and oxynitrides, this method's mean error, and its root-mean-square error in a change, were: density 1% low and 5% (45 cases); Young's modulus 18% low and 21% (29 cases); index 1% high and 3% (34 cases); dielectric constant κ 3% low and 37% (76 cases); Tauc gap 13% low and 23% (31 cases, and 1 with no value). Over amorphous materials of all sorts, they were 1% high and 2% for 50 bond lengths, and 1% high and 13% for 53 coordination numbers. No formation energy or thermal conductivity was compared. Those cases had ε∞ from VASP's finite field at one k-point, so the index and κ with our DFT code's ε∞ haven't been compared with measurements.", "properties": {"density": {"bar": "met", "least_change_taken_as_resolved": "12%"}, "Young's modulus": {"bar": "missed, with an error in a change of 21% (23% among films), against a bar of 11% and 64% for predicting no change", "least_change_taken_as_resolved": "26%"}, "refractive index": {"bar": "missed, with an error in a change of 4.1% among films, against a bar of 3.5% and 19% for predicting no change", "least_change_taken_as_resolved": "7%"}, "dielectric constant κ": {"bar": "missed, with an error in a change of 37% (45% among films), against a bar of 15% and 90% for predicting no change", "least_change_taken_as_resolved": "57%"}, "mean bond length": {"bar": "missed, with an error in a change of 2.7% among films, against a bar of 2% and 22% for predicting no change", "least_change_taken_as_resolved": "4%"}, "mean coordination number": {"bar": "missed, with an error in a change of 13% (15% among films), against a bar of 10% and 69% for predicting no change", "least_change_taken_as_resolved": "17%"}}}, "atoms_in_the_cell": {"O": 63, "Sn": 28, "Zn": 7}, "density_g_per_cm3": 6.24, "youngs_modulus_gpa": 109.131, "mean_coordination": 5.457, "mean_bond_length_angstrom": 2.054, "formation_energy_ev_per_atom": -1.693, "static_dielectric_constant": 13.133, "refractive_index": 2.128, "bulk_modulus_gpa": 107.88, "shear_modulus_gpa": 40.984, "electronic_dielectric_constant": 4.237, "hse06_gap_between_levels_at_gamma_ev": 2.036, "failures": [], "structure_from_the_learned_potential": {"cubic_cell_side_angstrom": 10.847, "positions_angstrom": {"O": [[7.394, 5.671, 9.316], [8.785, 4.338, 1.353], [8.107, 1.221, 1.901], [6.889, 0.597, 4.626], [4.4, 2.07, 5.98], [8.589, 0.28, 9.902], [0.46, 7.006, 2.584], [3.241, 6.111, 2.869], [3.541, 5.706, 0.378], [9.661, 4.274, 4.131], [10.24, 1.128, 7.861], [5.697, 2.57, 2.291], [10.135, 4.333, 9.146], [9.693, 9.33, 6.414], [4.731, 10.084, 6.771], [5.92, 9.461, 9.362], [2.603, 0.687, 0.691], [3.589, 9.173, 10.353], [2.5, 7.827, 7.596], [0.145, 9.184, 8.704], [8.124, 6.705, 2.287], [8.972, 9.31, 1.166], [4.409, 4.936, 6.606], [6.126, 4.588, 0.784], [2.484, 10.413, 8.038], [1.763, 5.242, 6.087], [1.354, 7.824, 0.218], [1.5, 8.26, 5.228], [7.456, 0.141, 7.592], [10.147, 6.693, 7.161], [9.695, 6.453, 0.161], [1.473, 9.849, 2.787], [4.616, 7.248, 5.199], [7.332, 2.507, 9.976], [5.683, 0.293, 0.598], [4.019, 0.807, 3.438], [10.455, 3.654, 6.7], [3.139, 3.176, 1.708], [6.425, 7.486, 0.158], [10.673, 1.452, 2.547], [0.274, 10.167, 0.131], [1.777, 5.437, 9.113], [4.653, 3.853, 9.092], [6.784, 3.51, 4.844], [6.178, 8.859, 2.475], [4.842, 7.121, 8.639], [7.874, 3.242, 7.546], [7.123, 8.194, 7.14], [8.633, 8.488, 9.286], [9.524, 7.382, 4.206], [7.281, 8.581, 4.786], [4.791, 1.223, 9.014], [1.216, 0.1, 5.711], [9.452, 9.97, 3.705], [5.806, 5.895, 3.198], [9.359, 1.859, 5.364], [7.618, 5.721, 5.894], [0.687, 4.592, 1.728], [3.762, 8.679, 1.878], [1.655, 2.567, 4.575], [4.321, 3.903, 4.135], [2.15, 2.497, 7.252], [10.197, 2.24, 10.676]], "Sn": [[0.436, 5.207, 7.689], [4.175, 1.436, 1.491], [6.602, 9.959, 6.068], [5.728, 5.331, 5.169], [3.723, 5.506, 9.19], [1.058, 9.185, 6.911], [6.848, 7.574, 8.999], [0.426, 1.872, 6.191], [3.925, 8.962, 8.395], [1.864, 6.251, 1.384], [8.731, 7.496, 6.028], [8.6, 3.832, 5.75], [5.336, 9.128, 0.59], [8.179, 8.612, 2.926], [10.211, 8.314, 10.583], [3.62, 1.082, 7.5], [2.087, 9.647, 0.899], [4.55, 4.609, 2.044], [4.692, 7.61, 3.266], [9.226, 2.556, 8.928], [3.008, 3.699, 5.727], [6.575, 0.619, 9.522], [7.691, 5.854, 0.501], [8.963, 1.004, 3.681], [9.811, 5.685, 2.821], [9.761, 0.566, 0.847], [5.476, 2.041, 4.274], [9.262, 10.148, 8.207]], "Zn": [[10.438, 4.217, 0.174], [1.236, 2.871, 2.602], [7.345, 2.93, 1.166], [6.477, 3.965, 8.78], [2.182, 0.292, 3.986], [2.769, 6.905, 5.847], [0.325, 8.623, 3.757]]}}, "structure_relaxed_by_dft": {"cubic_cell_side_angstrom": 10.842, "positions_angstrom": {"O": [[7.387, 5.665, 9.306], [8.787, 4.333, 1.344], [8.102, 1.212, 1.895], [6.886, 0.59, 4.628], [4.385, 2.054, 5.972], [8.586, 0.282, 9.902], [0.455, 7.007, 2.584], [3.244, 6.117, 2.882], [3.547, 5.722, 0.384], [9.627, 4.258, 4.108], [10.229, 1.14, 7.858], [5.705, 2.568, 2.295], [10.124, 4.337, 9.131], [9.678, 9.327, 6.411], [4.728, 10.071, 6.766], [5.916, 9.458, 9.36], [2.615, 0.684, 0.682], [3.583, 9.148, 10.347], [2.486, 7.819, 7.6], [0.14, 9.181, 8.7], [8.117, 6.7, 2.284], [8.977, 9.3, 1.171], [4.422, 4.915, 6.609], [6.118, 4.592, 0.785], [2.481, 10.411, 8.039], [1.779, 5.24, 6.095], [1.348, 7.819, 0.22], [1.51, 8.265, 5.217], [7.445, 0.138, 7.589], [10.179, 6.717, 7.144], [9.687, 6.451, 0.149], [1.474, 9.858, 2.782], [4.62, 7.254, 5.208], [7.326, 2.506, 9.975], [5.679, 0.287, 0.597], [4.02, 0.801, 3.432], [10.458, 3.672, 6.672], [3.137, 3.181, 1.696], [6.41, 7.476, 0.157], [10.671, 1.449, 2.548], [0.282, 10.171, 0.125], [1.775, 5.423, 9.118], [4.64, 3.836, 9.099], [6.78, 3.502, 4.847], [6.178, 8.864, 2.47], [4.84, 7.115, 8.625], [7.87, 3.234, 7.541], [7.12, 8.182, 7.134], [8.621, 8.49, 9.284], [9.518, 7.362, 4.209], [7.26, 8.568, 4.774], [4.792, 1.224, 9.01], [1.203, 0.098, 5.718], [9.445, 9.961, 3.714], [5.811, 5.901, 3.202], [9.353, 1.854, 5.36], [7.623, 5.715, 5.899], [0.695, 4.593, 1.725], [3.754, 8.664, 1.886], [1.651, 2.56, 4.569], [4.317, 3.902, 4.127], [2.141, 2.507, 7.253], [10.205, 2.243, 10.671]], "Sn": [[0.441, 5.21, 7.686], [4.179, 1.444, 1.489], [6.599, 9.948, 6.061], [5.731, 5.327, 5.171], [3.723, 5.5, 9.194], [1.047, 9.172, 6.905], [6.841, 7.57, 8.994], [0.424, 1.875, 6.19], [3.918, 8.958, 8.387], [1.869, 6.259, 1.394], [8.727, 7.49, 6.025], [8.593, 3.825, 5.747], [5.328, 9.119, 0.59], [8.177, 8.605, 2.925], [10.206, 8.314, 10.579], [3.604, 1.092, 7.508], [2.088, 9.642, 0.897], [4.547, 4.614, 2.047], [4.702, 7.618, 3.277], [9.214, 2.556, 8.936], [3.01, 3.693, 5.717], [6.57, 0.614, 9.521], [7.683, 5.851, 0.499], [8.963, 1.001, 3.674], [9.805, 5.679, 2.809], [9.766, 0.572, 0.845], [5.475, 2.031, 4.274], [9.256, 10.151, 8.204]], "Zn": [[10.453, 4.221, 0.161], [1.237, 2.87, 2.595], [7.348, 2.935, 1.169], [6.469, 3.959, 8.772], [2.179, 0.297, 3.996], [2.768, 6.907, 5.842], [0.324, 8.628, 3.752]]}}, "run_times": ["melt and quench on the learned potential PET-MAD-S 1.6, 6 runs (98 to 100 atoms): 2,431 to 4,675 s each on 16 vCPUs (AMD EPYC, Intel Xeon).", "r²SCAN response to a field in our DFT code, 4 runs (98 to 100 atoms): 27 to 37 s each on one H100."]}